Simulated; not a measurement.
{"formula": "BaSiAs2", "space_group": "I-42d", "property": "spin–orbit splittings at the band edges", "method": {"name": "r²SCAN with spin–orbit coupling", "program": "dft", "known_error": "In our tests on 11 semiconductors with no atom heavier than tellurium, r²SCAN's split-off energies were typically 5% under the measured ones (in Carrier and Wei, arXiv:cond-mat/0403409), while its gaps are usually too narrow, and its spin splittings have had only one test against measurement (Sakano et al., arXiv:1205.3005)."}, "notes": ["The bands, and so the gap, were made self-consistent with spin–orbit coupling, with no atom moved.", "Coordinates of k are in the reciprocal axes of the conventional cell."], "caution": "The crystal's structure or ground state is in some doubt; see the notes after the results.", "values": {"r²SCAN_gap_without_the_coupling_eV": 0.8, "r²SCAN_gap_with_the_coupling_eV": 0.79, "valence_top_at": "near k = (0.02, 0.02, 0)", "conduction_bottom_at": "Γ", "valence_spin_splitting_meV": 11, "valence_spin_splitting_coefficient_α_eV_Å": 0.23, "conduction_spin_splitting_meV": 0, "conduction_spin_splitting_coefficient_α_eV_Å": "under 0.05"}, "structure": {"cell": {"a": 7.331, "c": 7.954}, "sites": [["Ba", "4a", 0, 0, 0], ["Si", "4b", 0, 0, 0.5], ["As", "8d", 0.3483, 0.25, 0.125]], "relaxed_in": "r²SCAN+rVV10", "starting_structure": "a calculated one from the Alexandria database"}, "ground_state": {"method": "r²SCAN+rVV10", "program": "dft", "energy_above_hull_meV_per_atom": 23, "magnetic_order": "none"}, "notes_on_the_results": {"notes": ["Without the coupling, neither edge is a threefold level that lies clear of the other bands, so no split-off energy is given.", "Spins at the valence edge: the band's two branches lie 11 meV apart. The edge lies 0.025 Å⁻¹ from Γ, where time reversal makes them meet, and 1.3 meV higher than the band there. Near Γ they part by 2αk, with a linear coefficient α of 0.23 eV Å across [0 0 1] and next to nothing along it. The spins turn the opposite way to k as k goes round the point, in Dresselhaus's pattern. Their component along any one axis makes up at most 50% of their squared length, with each direction of k weighted by its splitting squared. Rashba's pattern makes up 0% of the spins' squared length, with the same weights.", "Spins at the conduction edge: the band's two branches lie within 1 meV of each other. Near Γ they have no splitting that is linear in k, or one with a coefficient under 0.05 eV Å. The fit gives about 0.010, which is too small to be resolved here.", "The remaining notes are on the crystal's structure and ground state.", "The crystal lies 23 meV per atom above another structure of this formula, one from Alexandria in space group C2/c.", "At its size, the gap in r²SCAN+rVV10 is typically 20 to 40% too narrow, by our tests, and can be under half the real one."]}, "run_times": {"this_property": ["r²SCAN single point, 2 runs (8 atoms): 8 s (75 k-points) and 10 s (192 k-points) on 4 vCPUs (AMD EPYC).", "r²SCAN single point with band energies, 2 runs (8 atoms, 5×5×5 k-mesh): 8 s (bands at 3 k-points) and 15 s (bands at 59 k-points) on 4 vCPUs (AMD EPYC).", "r²SCAN+SOC single point with band energies (8 atoms, 4×4×4 k-mesh, with a search for the band edges over many further k-points): 20 s on 16 vCPUs (AMD EPYC).", "Together these used 8.1 vCPU-minutes."]}}